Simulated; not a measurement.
{"series": "Ions by the loss of Me from AsMeₙ, in the gas", "what_changes": "the number of Me ligands, n", "about": "These values are gathered from the members' own records, and the series may have further members that aren't given here. A pair of members is compared in the methods that have both. The methods disagree on it if two put it in opposite orders, each by more than any stated margin, and it's otherwise too close to tell if one is within that margin. Signs are counted likewise. A percentage is null where the mean size is within the margin. Agreement between methods doesn't show that they're right.", "quantities": [{"quantity": "the threshold at 0 K of dissociative attachment, with the electron on what is lost, in eV", "methods_and_checks": ["A threshold is the least energy that an electron has to bring for the parts at rest, with no barrier or resonance calculated, and a negative one means that the step gives out energy. Single points in PySCF, in a triple-zeta basis with diffuse functions (quadruple zeta for CCSD(T)), on ωB97X-D3(BJ) structures, with a shared spin–orbit shift and, unless the value is vertical, zero-point energy. A member may never have been made. Each ion has the lowest form that any start reached. Other isomers weren't searched for, and may lie lower. Thresholds of attachment aren't checked against measurements."], "members": [{"member": "e⁻ + AsMe → As + CH3⁻", "ωB97M-V": 2.35, "PBE0-D3(BJ)": 2.49, "r²SCAN-D4": 2.46, "B2GP-PLYP-D3(BJ)": 2.36, "CCSD(T)": 2.2}, {"member": "e⁻ + AsMe2 → AsMe + CH3⁻", "ωB97M-V": 2.51, "PBE0-D3(BJ)": 2.61, "r²SCAN-D4": 2.52, "B2GP-PLYP-D3(BJ)": 2.52, "CCSD(T)": 2.43}, {"member": "e⁻ + AsMe3 → AsMe2 + CH3⁻", "ωB97M-V": 2.69, "PBE0-D3(BJ)": 2.76, "r²SCAN-D4": 2.64, "B2GP-PLYP-D3(BJ)": 2.72, "CCSD(T)": 2.69}], "agreement": {"margin": 0.05, "all methods": {"on_each_member's_sign": {"agree": 3, "disagree": 0}, "on_each_pair's_order": {"agree": 3, "disagree": 0}}, "PBE0-D3(BJ) against ωB97M-V": {"on_each_member's_sign": {"agree": 3, "disagree": 0}, "on_each_pair's_order": {"agree": 3, "disagree": 0}, "mean_difference": 0.103, "mean_absolute_difference_as_percent_of_the_mean_size": 4.1, "mean_absolute_difference_in_changes_between_members_as_percent_of_their_mean_size": 20.6}, "r²SCAN-D4 against ωB97M-V": {"on_each_member's_sign": {"agree": 3, "disagree": 0}, "on_each_pair's_order": {"agree": 3, "disagree": 0}, "mean_difference": 0.0233, "mean_absolute_difference_as_percent_of_the_mean_size": 2.3, "mean_absolute_difference_in_changes_between_members_as_percent_of_their_mean_size": 47.1}, "B2GP-PLYP-D3(BJ) against ωB97M-V": {"on_each_member's_sign": {"agree": 3, "disagree": 0}, "on_each_pair's_order": {"agree": 3, "disagree": 0}, "mean_difference": 0.0167, "mean_absolute_difference_as_percent_of_the_mean_size": 0.7, "mean_absolute_difference_in_changes_between_members_as_percent_of_their_mean_size": 5.9}, "CCSD(T) against ωB97M-V": {"on_each_member's_sign": {"agree": 3, "disagree": 0}, "on_each_pair's_order": {"agree": 3, "disagree": 0}, "mean_difference": -0.0767, "mean_absolute_difference_as_percent_of_the_mean_size": 3.0, "mean_absolute_difference_in_changes_between_members_as_percent_of_their_mean_size": 44.1}}}, {"quantity": "the threshold at 0 K of dissociative ionisation, in eV", "methods_and_checks": ["A threshold is the least energy that an electron has to bring for the parts at rest, with no barrier or resonance calculated, and a negative one means that the step gives out energy. Single points in PySCF, in a triple-zeta basis with diffuse functions (quadruple zeta for CCSD(T)), on ωB97X-D3(BJ) structures, with a shared spin–orbit shift and, unless the value is vertical, zero-point energy. A member may never have been made. Each ion has the lowest form that any start reached. Other isomers weren't searched for, and may lie lower. The check that follows covers only the members that are marked as within it. On 16 measured thresholds of dissociative ionisation (of halomethanes, three hydrides and three carbonyls), ωB97M-V is off by a mean of 0.25 eV (2.1%), which passes the limit of 3% that was set beforehand, as do its trends."], "members": [{"member": "e⁻ + AsMe → As⁺ + CH3 + 2 e⁻", "note": "One determinant may give only part of the spin–orbit lowering of the free As⁺, so thresholds that produce it may be too high.", "ωB97M-V": 12.01, "PBE0-D3(BJ)": 12.24, "r²SCAN-D4": 12.29, "B2GP-PLYP-D3(BJ)": 11.99, "CCSD(T)": 12.05}, {"member": "e⁻ + AsMe2 → AsMe⁺ + CH3 + 2 e⁻", "ωB97M-V": 11.02, "PBE0-D3(BJ)": 11.14, "r²SCAN-D4": 11.1, "B2GP-PLYP-D3(BJ)": 11.02, "CCSD(T)": 11.09}, {"member": "e⁻ + AsMe3 → AsMe2⁺ + CH3 + 2 e⁻", "ωB97M-V": 10.51, "PBE0-D3(BJ)": 10.55, "r²SCAN-D4": 10.47, "B2GP-PLYP-D3(BJ)": 10.5, "CCSD(T)": 10.6}], "agreement": {"margin": 0.05, "all methods": {"on_each_member's_sign": {"agree": 3, "disagree": 0}, "on_each_pair's_order": {"agree": 3, "disagree": 0}}, "PBE0-D3(BJ) against ωB97M-V": {"on_each_member's_sign": {"agree": 3, "disagree": 0}, "on_each_pair's_order": {"agree": 3, "disagree": 0}, "mean_difference": 0.13, "mean_absolute_difference_as_percent_of_the_mean_size": 1.2, "mean_absolute_difference_in_changes_between_members_as_percent_of_their_mean_size": 12.7}, "r²SCAN-D4 against ωB97M-V": {"on_each_member's_sign": {"agree": 3, "disagree": 0}, "on_each_pair's_order": {"agree": 3, "disagree": 0}, "mean_difference": 0.107, "mean_absolute_difference_as_percent_of_the_mean_size": 1.2, "mean_absolute_difference_in_changes_between_members_as_percent_of_their_mean_size": 21.3}, "B2GP-PLYP-D3(BJ) against ωB97M-V": {"on_each_member's_sign": {"agree": 3, "disagree": 0}, "on_each_pair's_order": {"agree": 3, "disagree": 0}, "mean_difference": -0.01, "mean_absolute_difference_as_percent_of_the_mean_size": 0.1, "mean_absolute_difference_in_changes_between_members_as_percent_of_their_mean_size": 1.3}, "CCSD(T) against ωB97M-V": {"on_each_member's_sign": {"agree": 3, "disagree": 0}, "on_each_pair's_order": {"agree": 3, "disagree": 0}, "mean_difference": 0.0667, "mean_absolute_difference_as_percent_of_the_mean_size": 0.6, "mean_absolute_difference_in_changes_between_members_as_percent_of_their_mean_size": 3.3}}}, {"quantity": "the threshold at 0 K of dissociative attachment, with the electron on what remains, in eV", "methods_and_checks": ["A threshold is the least energy that an electron has to bring for the parts at rest, with no barrier or resonance calculated, and a negative one means that the step gives out energy. Single points in PySCF, in a triple-zeta basis with diffuse functions (quadruple zeta for CCSD(T)), on ωB97X-D3(BJ) structures, with a shared spin–orbit shift and, unless the value is vertical, zero-point energy. A member may never have been made. Each ion has the lowest form that any start reached. Other isomers weren't searched for, and may lie lower. Thresholds of attachment aren't checked against measurements."], "members": [{"member": "e⁻ + AsMe → As⁻ + CH3", "ωB97M-V": 1.61, "PBE0-D3(BJ)": 1.63, "r²SCAN-D4": 1.47, "B2GP-PLYP-D3(BJ)": 1.6, "CCSD(T)": 1.54}, {"member": "e⁻ + AsMe2 → AsMe⁻ + CH3", "ωB97M-V": 1.84, "PBE0-D3(BJ)": 1.86, "r²SCAN-D4": 1.7, "B2GP-PLYP-D3(BJ)": 1.82, "CCSD(T)": 1.76}, {"member": "e⁻ + AsMe3 → AsMe2⁻ + CH3", "ωB97M-V": 2.1, "PBE0-D3(BJ)": 2.12, "r²SCAN-D4": 1.95, "B2GP-PLYP-D3(BJ)": 2.07, "CCSD(T)": 2.04}], "agreement": {"margin": 0.05, "all methods": {"on_each_member's_sign": {"agree": 3, "disagree": 0}, "on_each_pair's_order": {"agree": 3, "disagree": 0}}, "PBE0-D3(BJ) against ωB97M-V": {"on_each_member's_sign": {"agree": 3, "disagree": 0}, "on_each_pair's_order": {"agree": 3, "disagree": 0}, "mean_difference": 0.02, "mean_absolute_difference_as_percent_of_the_mean_size": 1.1, "mean_absolute_difference_in_changes_between_members_as_percent_of_their_mean_size": 0.0}, "r²SCAN-D4 against ωB97M-V": {"on_each_member's_sign": {"agree": 3, "disagree": 0}, "on_each_pair's_order": {"agree": 3, "disagree": 0}, "mean_difference": -0.143, "mean_absolute_difference_as_percent_of_the_mean_size": 7.7, "mean_absolute_difference_in_changes_between_members_as_percent_of_their_mean_size": 2.0}, "B2GP-PLYP-D3(BJ) against ωB97M-V": {"on_each_member's_sign": {"agree": 3, "disagree": 0}, "on_each_pair's_order": {"agree": 3, "disagree": 0}, "mean_difference": -0.02, "mean_absolute_difference_as_percent_of_the_mean_size": 1.1, "mean_absolute_difference_in_changes_between_members_as_percent_of_their_mean_size": 4.1}, "CCSD(T) against ωB97M-V": {"on_each_member's_sign": {"agree": 3, "disagree": 0}, "on_each_pair's_order": {"agree": 3, "disagree": 0}, "mean_difference": -0.07, "mean_absolute_difference_as_percent_of_the_mean_size": 3.8, "mean_absolute_difference_in_changes_between_members_as_percent_of_their_mean_size": 4.1}}}]}